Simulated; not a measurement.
{"formula": "Mg6PtGa2", "space_group": "P-62m", "property": "plasma frequency and Fermi velocity", "method": {"name": "r²SCAN", "program": "The DFT code and BoltzTraP2 26.3.1", "known_error": "In our tests on 28 metals, its plasma frequencies missed the measured ones by 13% in the median and were mostly too high, most of all in the magnets Fe and FeSn, at 1.7 and 2.6 times the measured."}, "notes": ["BoltzTraP2 interpolated the bands from 660 irreducible k-points. The sums over the Fermi surface are at 300 K, without spin–orbit coupling. The plasma frequency is Drude's, unscreened. All electrons are taken to have one mean free path λ, which isn't calculated. Correlations that make electrons heavier are left out."], "structure": {"cell": {"a": 7.747, "c": 3.303}, "sites": [["Mg", "3f", 0.3755, 0, 0], ["Mg", "3g", 0.7319, 0, 0.5], ["Pt", "1a", 0, 0, 0], ["Ga", "2d", "1/3", "2/3", 0.5]], "relaxed_in": "r²SCAN", "starting_structure": "a calculated one from the Alexandria database"}, "values": {"plasma_frequency_eV": 5.19, "rms_fermi_velocity_1e5_m_per_s": 7.43, "resistivity_times_mean_free_path_1e-16_ohm_m2": 14.7, "lowest_plasma_frequency_eV": 5.1, "highest_plasma_frequency_eV": 5.37, "resistivity_times_mean_free_path_along_best_axis_1e-16_ohm_m2": 14.5, "resistivity_times_mean_free_path_along_worst_axis_1e-16_ohm_m2": 15.1}, "ground_state": {"method": "r²SCAN", "program": "dft", "energy_above_hull_meV_per_atom": 19, "magnetic_order": "none"}, "notes_on_the_results": {"notes": ["The plasma frequency is 5.10 eV in the ab plane and 5.37 along c, with a root mean square of 5.19. On their own k-mesh, these sums have 0.36 states per eV and atom at the Fermi level.", "The resistivity times λ is 14.5 × 10⁻¹⁶ Ω m² in the ab plane and 15.1 along c, with a harmonic mean of 14.7."]}, "run_times": {"this_property": ["r²SCAN single point with band energies (9 atoms, 300 k-points, bands at 56 k-points): 22 s on 4 vCPUs (AMD EPYC).", "r²SCAN single point with band energies, 6 runs (9 atoms, 300 k-points): from 7 s (bands at 285 k-points) to 18 s (bands at 660 k-points) on 16 vCPUs (AMD EPYC), summing to 76 s.", "BoltzTraP2, band interpolation and Boltzmann transport, 4 runs (9 atoms, 5 bands): from 12 s (56 irreducible k-points) to 17 s (285 irreducible k-points) on 4 vCPUs (AMD EPYC), summing to 55 s.", "Together these used 25 vCPU-minutes."]}}